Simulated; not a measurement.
{"material": "amorphous SiO₂/largely crystalline HfO₂ with an oxide layer of Pa", "family": "dipole layers between amorphous silica and largely crystalline hafnia", "design": {"dopant": "Pa", "codopant": null, "share": 50}, "added_cations_1e14_per_cm2": {"Pa": 7.26}, "method": "Learned potentials made this structure. NEP89 quenched the two films, and PET-MAD relaxed them, and then, with every mass set to 25 u, melted the middle of the stack at 5000 K, held it at 3200 K for 4.5 ps, cooled it to 1400 K in 9 ps and then to 100 K, and relaxed it. r²SCAN at 500 eV (PAW, Γ point, dipole correction) then relaxed it for up to 12 steps, towards 0.12 eV/Å. Atoms tagged 0 stayed where the potentials put them, and those tagged 2 moved as one body. The undoped stacks' and crystalline oxides' values were calculated beforehand in the DFT code, with the same PAW files. A threshold shift is the vacuum step of a blank, which is the same stack with a layer of HfO₂, less this stack's.", "check_against_measurements": "This method missed its check: for six elements, differences between mean shifts were 0.32 V off, where 0.25 was allowed and predicting no change gives 0.44. That supports a large change's direction, and not its size. The other quantities are unchecked. No measured shift was compared for Pa.", "limits": "There is no silicon channel, gate metal or fixed charge, and the layer was put at the interface by hand. The potentials have no explicit long-range electrostatics. PET-MAD's energies favour large dipoles more than r²SCAN's do, so it probably exaggerates differences between layers. The slab's free faces can set its gap. The melt's height is fixed by an assumed volume for each oxide, which the added thickness mostly repeats.", "note": "This is one small glass. Its step scatters from glass to glass by 0.6 to 1.2 V, depending on the layer, so only the mean of many is a prediction. A state's shares are as the DFT code divides it among the atoms, and another division would give other shares.", "zero_of_the_shifts": "The blank only adds HfO₂ to HfO₂, which should shift nothing, yet its vacuum step lies 0.26 ± 0.05 V from that of the stack with no layer, for an unknown cause. So the zero of these shifts is unsure by about that much, and those from the blank were mostly more negative than the measured ones.", "threshold_shift_of_all_cells_V": {"mean": -0.263, "standard_error": 0.056, "cells": 127, "mean_from_the_stack_with_no_layer": 0.001}, "r2SCAN": {"vacuum_step_hafnia_less_silica_eV": -0.775, "slab_gap_eV": 2.587, "highest_filled_state_shares": {"O": 0.95, "Si": 0.0, "Hf": 0.05, "Pa": 0.0}, "lowest_empty_state_shares": {"O": 0.09, "Si": 0.0, "Hf": 0.0, "Pa": 0.91}, "threshold_shift_V": -0.395, "largest_force_left_eV_per_angstrom": 0.725, "dopants": {"Pa": {"effective_coordination_number": 4.88, "oxygen_bond_angstrom": 2.152, "share_of_its_oxygens_on_Si": 0.27, "share_of_its_oxygens_on_Hf": 0.64}}, "Si_O_Si_bridges": 41, "oxygens_on_one_Si": 14, "O_O_bonds": 0}, "structure_from_the_learned_potentials": {"cell_angstrom": [10.5, 10.5, 30.0], "elements": "O O O O O Si Si O O O O O O O Si O O Si O O O Si Si Si Si O O Si O O O Si O Si O O O O O O O Si O O O Si O Si O O Si Si O O Si O Si O O Si Si O O O Si O Si O O Si O Si Hf Hf Hf Hf Hf O O O O Hf O O Hf O Hf Hf Hf O O O O Hf O Hf O O O O O O O O O O O O O O O Hf Hf O Hf O Hf O O O Hf O Hf O O O O Hf O Hf O Hf Hf Hf O O O O O O O O O Hf O O O O Pa O Pa O Pa O O O O O O Pa Pa Pa Pa O Pa O O O O O O O", "tags": "1110111100111110000111101000101100000110110110000100000100101100011000012121212121222121221112221112222122112112122122121111221111112122122122111111111111111111111111111111", "positions_angstrom": [[9.113, 2.51, 14.622], [0.485, 9.656, 14.827], [2.347, 4.944, 10.228], [6.349, 4.383, 5.956], [6.889, 9.215, 9.037], [2.728, 6.239, 11.201], [5.691, 1.792, 16.072], [4.328, 6.646, 11.227], [3.03, 7.819, 6.309], [0.044, 4.913, 8.687], [0.118, 0.442, 9.866], [7.567, 2.91, 12.488], [7.734, 0.672, 10.793], [6.499, 2.846, 10.166], [7.5, 7.572, 16.628], [4.617, 9.996, 6.477], [5.6, 1.878, 5.963], [1.66, 4.864, 8.743], [2.139, 3.711, 7.711], [8.883, 0.054, 16.648], [6.528, 6.562, 12.625], [7.843, 2.347, 10.974], [2.466, 8.86, 9.622], [7.954, 4.515, 6.221], [5.908, 7.076, 11.25], [3.749, 8.804, 8.658], [10.024, 2.492, 7.642], [2.183, 3.877, 6.09], [9.016, 3.079, 10.032], [4.959, 3.397, 8.036], [6.613, 8.708, 11.434], [0.458, 0.848, 11.372], [3.728, 3.622, 5.66], [8.817, 10.15, 6.357], [9.662, 0.844, 5.625], [1.021, 2.878, 5.495], [1.15, 9.013, 8.655], [3.957, 0.803, 12.527], [6.467, 6.702, 9.758], [2.187, 6.271, 8.148], [1.794, 1.822, 11.408], [3.224, 1.087, 11.125], [5.723, 0.973, 8.435], [9.128, 8.901, 10.227], [0.523, 10.061, 12.371], [6.803, 7.678, 8.507], [1.872, 5.429, 5.681], [10.202, 9.527, 9.139], [5.679, 7.827, 7.338], [2.792, 10.146, 10.525], [5.149, 3.364, 6.408], [10.038, 2.383, 6.014], [9.385, 9.998, 7.858], [8.171, 4.303, 7.836], [5.798, 0.552, 6.853], [4.026, 2.021, 10.108], [9.48, 3.697, 8.584], [8.848, 3.365, 5.474], [9.87, 1.754, 12.157], [4.233, 8.568, 7.143], [7.62, 9.604, 10.419], [9.348, 7.476, 13.059], [7.244, 10.468, 6.473], [8.555, 5.945, 5.704], [9.135, 7.288, 6.423], [4.279, 0.944, 15.875], [5.328, 2.336, 9.21], [8.223, 7.359, 7.782], [0.26, 7.228, 6.601], [1.817, 6.752, 6.636], [8.934, 8.699, 5.622], [7.596, 2.988, 14.142], [1.113, 1.242, 24.089], [4.648, 4.75, 19.91], [3.708, 2.992, 23.004], [10.435, 8.419, 20.31], [8.956, 6.492, 22.981], [8.302, 10.088, 13.591], [2.591, 4.74, 22.709], [2.979, 4.413, 18.809], [7.836, 4.742, 22.697], [2.241, 2.334, 17.912], [5.078, 2.996, 24.478], [7.521, 9.986, 24.515], [6.373, 1.24, 24.101], [3.972, 6.408, 20.795], [3.709, 6.493, 23.002], [9.928, 0.732, 13.94], [8.954, 9.991, 22.98], [2.265, 2.989, 24.526], [1.118, 10.0, 20.312], [9.332, 4.656, 19.06], [6.333, 0.77, 17.167], [6.373, 4.741, 24.098], [10.323, 2.991, 24.456], [1.117, 4.739, 24.091], [6.759, 1.552, 19.726], [2.72, 8.438, 13.401], [6.576, 7.44, 20.202], [5.118, 1.248, 22.519], [5.118, 8.242, 22.518], [7.522, 6.492, 24.512], [2.264, 6.492, 24.518], [1.127, 2.644, 19.549], [7.837, 8.241, 22.694], [10.365, 1.245, 22.5], [9.204, 1.205, 18.884], [9.288, 2.873, 20.914], [10.366, 8.246, 22.501], [5.535, 5.568, 18.176], [9.142, 8.808, 18.675], [6.374, 8.239, 24.096], [7.701, 6.079, 19.486], [7.521, 2.993, 24.514], [1.117, 8.243, 24.089], [1.244, 3.325, 16.397], [3.706, 9.995, 23.001], [5.077, 9.995, 24.473], [1.394, 1.514, 14.255], [2.262, 9.992, 24.522], [4.828, 8.249, 20.361], [3.408, 3.667, 14.088], [4.677, 9.896, 17.507], [1.254, 6.721, 20.482], [10.324, 6.493, 24.456], [5.077, 6.493, 24.478], [6.685, 8.767, 17.35], [7.7, 10.342, 18.488], [4.114, 2.955, 20.783], [8.12, 2.94, 19.292], [0.791, 5.532, 17.892], [5.602, 5.11, 16.242], [8.954, 2.992, 22.981], [10.462, 1.068, 20.445], [2.59, 1.244, 22.706], [10.365, 4.74, 22.503], [3.319, 9.05, 16.19], [2.592, 8.245, 22.708], [5.116, 4.746, 22.518], [3.901, 9.989, 20.969], [10.321, 9.997, 24.455], [7.837, 1.241, 22.703], [6.773, 4.354, 20.001], [4.903, 1.127, 20.335], [3.981, 8.189, 18.503], [0.012, 4.972, 14.667], [1.18, 8.191, 18.307], [1.283, 0.696, 17.433], [0.733, 4.892, 20.053], [8.714, 8.071, 15.681], [3.49, 10.159, 14.272], [9.097, 10.0, 20.908], [2.546, 6.904, 17.26], [5.241, 3.192, 16.701], [3.836, 1.06, 18.538], [7.202, 4.364, 14.915], [5.791, 9.872, 19.364], [2.074, 7.633, 10.617], [6.508, 1.869, 14.689], [9.782, 4.513, 16.556], [0.756, 7.791, 13.521], [7.331, 8.3, 13.749], [0.028, 9.461, 16.947], [1.143, 7.288, 15.688], [1.576, 3.564, 13.958], [5.446, 9.281, 14.186], [1.932, 5.923, 12.585], [3.739, 5.811, 16.003], [9.173, 6.611, 20.766], [6.433, 6.912, 15.584], [8.354, 3.271, 17.272], [8.128, 6.346, 17.506]]}, "structure_after_r2SCAN": {"cell_angstrom": [10.5, 10.5, 30.0], "elements": "O O O O O Si Si O O O O O O O Si O O Si O O O Si Si Si Si O O Si O O O Si O Si O O O O O O O Si O O O Si O Si O O Si Si O O Si O Si O O Si Si O O O Si O Si O O Si O Si Hf Hf Hf Hf Hf O O O O Hf O O Hf O Hf Hf Hf O O O O Hf O Hf O O O O O O O O O O O O O O O Hf Hf O Hf O Hf O O O Hf O Hf O O O O Hf O Hf O Hf Hf Hf O O O O O O O O O Hf O O O O Pa O Pa O Pa O O O O O O Pa Pa Pa Pa O Pa O O O O O O O", "tags": "1110111100111110000111101000101100000110110110000100000100101100011000012121212121222121221112221112222122112112122122121111221111112122122122111111111111111111111111111111", "positions_angstrom": [[9.146, 2.475, 14.532], [1.17, 9.683, 14.817], [2.408, 4.929, 10.203], [6.349, 4.383, 5.956], [6.855, 9.214, 9.041], [2.839, 6.222, 11.159], [5.899, 1.913, 15.899], [4.431, 6.632, 11.221], [3.03, 7.819, 6.309], [0.044, 4.913, 8.687], [0.135, 0.39, 9.939], [7.699, 3.015, 12.359], [7.735, 0.673, 10.766], [6.54, 2.858, 10.102], [8.145, 7.724, 16.576], [4.617, 9.996, 6.477], [5.6, 1.878, 5.963], [1.66, 4.864, 8.743], [2.139, 3.711, 7.711], [9.607, 0.288, 16.346], [6.679, 6.562, 12.608], [7.875, 2.346, 10.9], [2.47, 8.858, 9.613], [7.954, 4.515, 6.221], [6.002, 7.07, 11.252], [3.749, 8.804, 8.658], [10.024, 2.492, 7.642], [2.183, 3.877, 6.09], [9.086, 3.046, 10.02], [4.959, 3.397, 8.036], [6.678, 8.7, 11.451], [0.507, 0.692, 11.476], [3.728, 3.622, 5.66], [8.817, 10.15, 6.357], [9.662, 0.844, 5.625], [1.021, 2.878, 5.495], [1.15, 9.013, 8.655], [4.006, 0.713, 12.544], [6.535, 6.691, 9.76], [2.187, 6.271, 8.148], [1.823, 1.744, 11.446], [3.265, 1.041, 11.148], [5.723, 0.973, 8.435], [9.11, 8.88, 10.197], [0.691, 9.86, 12.404], [6.803, 7.678, 8.507], [1.872, 5.429, 5.681], [10.202, 9.527, 9.139], [5.679, 7.827, 7.338], [2.833, 10.124, 10.515], [5.149, 3.364, 6.408], [10.038, 2.383, 6.014], [9.385, 9.998, 7.858], [8.171, 4.303, 7.836], [5.798, 0.552, 6.853], [4.065, 2.016, 10.16], [9.48, 3.697, 8.584], [8.848, 3.365, 5.474], [9.905, 1.543, 12.262], [4.233, 8.568, 7.143], [7.63, 9.612, 10.392], [9.597, 7.426, 12.984], [7.244, 10.468, 6.473], [8.555, 5.945, 5.704], [9.135, 7.288, 6.423], [4.518, 0.987, 15.886], [5.33, 2.335, 9.207], [8.223, 7.359, 7.782], [0.26, 7.228, 6.601], [1.817, 6.752, 6.636], [8.934, 8.699, 5.622], [7.73, 3.032, 13.991], [2.176, 1.553, 24.052], [5.696, 5.125, 20.046], [4.77, 3.304, 22.967], [11.438, 8.69, 20.283], [10.019, 6.803, 22.944], [8.513, 9.993, 13.631], [3.654, 5.052, 22.671], [3.767, 5.063, 19.319], [8.899, 5.054, 22.659], [2.989, 2.194, 17.481], [6.141, 3.308, 24.44], [8.583, 10.298, 24.477], [7.435, 1.552, 24.063], [4.973, 6.792, 20.872], [4.771, 6.805, 22.964], [10.086, 0.768, 14.172], [10.017, 10.303, 22.943], [3.328, 3.301, 24.488], [2.104, 10.28, 20.191], [10.362, 4.981, 19.03], [6.839, 0.978, 16.859], [7.436, 5.053, 24.06], [11.386, 3.303, 24.419], [2.18, 5.051, 24.054], [7.525, 1.991, 19.287], [2.959, 8.324, 13.43], [7.401, 7.6, 19.97], [6.181, 1.56, 22.481], [6.181, 8.554, 22.48], [8.584, 6.803, 24.474], [3.326, 6.804, 24.48], [2.1, 2.76, 19.219], [8.9, 8.553, 22.656], [11.428, 1.557, 22.462], [9.998, 1.422, 18.837], [10.357, 3.172, 20.826], [11.428, 8.557, 22.464], [6.11, 5.592, 18.069], [9.851, 9.168, 18.542], [7.437, 8.551, 24.058], [8.776, 6.398, 19.494], [8.584, 3.304, 24.476], [2.18, 8.554, 24.051], [1.868, 3.48, 16.226], [4.769, 10.306, 22.963], [6.14, 10.306, 24.435], [1.466, 1.642, 14.211], [3.325, 10.304, 24.484], [5.779, 8.581, 20.371], [3.747, 3.598, 13.848], [5.365, 10.014, 17.484], [2.132, 6.891, 20.481], [11.387, 6.804, 24.418], [6.14, 6.805, 24.44], [7.354, 9.001, 17.18], [8.42, 10.776, 18.123], [5.124, 3.282, 20.736], [9.098, 3.254, 19.223], [1.856, 5.601, 17.886], [6.037, 5.167, 16.145], [10.017, 3.304, 22.944], [11.396, 1.306, 20.342], [3.652, 1.556, 22.669], [11.428, 5.052, 22.466], [3.94, 8.996, 16.278], [3.655, 8.557, 22.67], [6.178, 5.058, 22.481], [4.891, 10.332, 20.936], [11.384, 10.309, 24.417], [8.899, 1.553, 22.665], [7.797, 4.711, 19.946], [5.784, 1.45, 20.183], [4.743, 8.434, 18.605], [0.483, 5.089, 14.585], [1.863, 8.337, 18.351], [1.996, 0.612, 17.187], [1.877, 4.969, 20.15], [9.299, 8.207, 15.545], [3.724, 10.042, 14.295], [10.157, 10.253, 20.888], [3.326, 7.104, 17.388], [5.333, 3.267, 16.572], [4.578, 1.181, 18.513], [7.312, 4.394, 14.751], [6.692, 10.172, 19.231], [2.152, 7.602, 10.602], [6.537, 1.975, 14.436], [10.728, 4.97, 16.684], [0.966, 7.727, 13.599], [7.584, 8.254, 13.681], [0.642, 9.386, 16.843], [1.487, 7.35, 15.902], [1.903, 3.621, 13.758], [5.657, 9.301, 14.14], [2.114, 5.89, 12.569], [4.258, 6.019, 15.925], [10.098, 7.028, 20.798], [7.045, 6.98, 15.62], [9.291, 3.622, 17.222], [8.939, 6.621, 17.489]]}, "run_times": ["melt and quench of 2 cells with the learned potential PET-MAD, 64 runs (172 atoms): 2,159 to 5,336 s each on 4 vCPUs (AMD EPYC, Intel Xeon).", "r²SCAN relaxation, 128 runs (172 atoms): 265 to 5,356 s each on 16 vCPUs (AMD EPYC, Intel Xeon).", "HSE06 single point, 4 runs (172 atoms): 489 to 1,378 s each on 16 vCPUs (AMD EPYC, Intel Xeon)."]}